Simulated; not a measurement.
{"formula": "ZnSO4", "space_group": "Pnma", "property": "point defect", "of": {"defect": "Cl on O's site", "site": ["O", "4c", 0.1261, 0.25, 0.7676]}, "method": {"name": "r²SCAN supercell at one k-point, searched from several starting structures in PBEsol, relaxed in VASP, given its energies by single points in our DFT code, corrected for its size, and set against HSE06's band edges", "program": "VASP 6.6.1 for the supercells' structures, with our DFT code for their energies, our DFT code for the band edges and the permittivity, and pydefect 0.10.1 for the correction", "known_error": "Twenty donors' levels were 0.15 eV from measured ones on average, but the seven deeper than 0.1 eV were 0.4 off and the worst 1.4; formation energies were 0.5 eV off for Schottky and Frenkel pairs, nearly all in halides, and a like calculation of neutral oxygen vacancies was 0.8 eV off. All those tests but the oxygen vacancies' had VASP's energies for the supercells, and not our DFT code's. The cells weren't relaxed again in our DFT code, which would usually change the energies only slightly."}, "notes": ["The remaining notes are on the crystal's structure and ground state.", "The gap in r²SCAN is typically 20 to 30% too narrow, by our tests."], "caution": "Some of these results are doubtful; see the notes after them.", "values": {"host_band_gap_eV": 6.23, "stable_charges": [1, -1], "transition_levels": [{"charges": "+1/-1", "above_valence_band_eV": 3.25, "below_conduction_band_eV": 2.98}], "formation_energy_with_fermi_level_at_valence_band_top_eV": {"+1": -0.92, "0": 2.83, "-1": 5.58}, "formation_energy_with_fermi_level_in_mid_gap_eV": 2.19, "growth_for_these_energies": {"favours_the_defect": "most", "chemical_potentials_from_elements_at_0_K_eV": {"Cl": -1.2, "O": -1.86}, "in_equilibrium_with": ["Cl₂ gas at 1000 K and 1 bar", "solid ZnS from the Materials Project"]}}, "structure": {"cell": {"a": 8.615, "b": 6.678, "c": 4.763}, "sites": [["Zn", "4a", 0, 0, 0], ["S", "4c", 0.1785, 0.25, 0.4709], ["O", "4c", 0.1261, 0.25, 0.7676], ["O", "4c", 0.353, 0.25, 0.453], ["O", "8d", 0.125, 0.0663, 0.3331]], "relaxed_in": "r²SCAN", "starting_structure": "a measured one from the Crystallography Open Database"}, "ground_state": {"method": "r²SCAN", "program": "our DFT code", "energy_above_hull_meV_per_atom": 0, "magnetic_order": "none"}, "notes_on_the_results": {"notes": ["By its imaginary polar vibration the perfect crystal would distort at 0 K, and these numbers are for the undistorted form.", "Charges from +1 to −1 were calculated, in a supercell of 96 atoms whose images lie 10.9 Å apart. There, at one mean-value k-point, away from Γ, VASP relaxed 13 defect structures with PBEsol, and then, with r²SCAN, the best at each charge that the defect held. A relaxation stops, often at its first step in the second functional, once it is predicted to gain under 4 meV more in the first or 8 meV in the second, and that gain is counted. One that runs out of steps may have up to 50 meV left. The size correction (after Kumagai and Oba) uses a static permittivity taken as 9 to 59 by axis. In our DFT code's perturbation theory with r²SCAN a polar vibration is imaginary, at 43i cm⁻¹, so the crystal has no static permittivity of its own, and that vibration is taken as real and very soft. Of three sites it is on the one that is lowest at a charge of +1, by 0.28 and 0.37 eV in PBEsol. Its other charges were started only there, and on another site its levels may differ.", "Aligned by the mean electrostatic potential, HSE06's valence-band top lies 0.92 eV below r²SCAN's, and its conduction-band bottom 0.50 eV above r²SCAN's, whose gap is 4.81 eV with the supercell's settings. Unless it is said below, a deep level stays put while those edges move, so its depth changes by that edge's shift.", "The formation energies and levels are from single points in our DFT code with r²SCAN, at the same k-point, on the structures that VASP relaxed: the perfect cell's and the defect's at charges of +1, 0 and −1. The elements' energies are our DFT code's too, as the chemical potentials are. The structures, the spins and the orbitals that decide which states count are VASP's. So are r²SCAN's own gap and band edges above.", "The level (+1/−1) takes more than one electron at once (negative U), and there the charge 0 lies 0.50 eV higher.", "At a charge of +1, it has 1 S at 2.01 Å, where O had 1 S at 1.48 Å, and lies 0.4 Å off the site. At a charge of −1, it has 2 Zn at 2.26 Å, where O had 1 S at 1.48 Å and 2 Zn at 2.28 Å (of which 1 S is now 3.21 Å away), and lies 0.3 Å off the site, and one S atom has moved 1.5 Å away from the defect's site.", "Cl₂ and O₂ are taken as no richer than at 1000 K and 1 bar, and all else is at 0 K. With the Fermi level less than 0.92 eV above the valence-band top, or less than 0.65 eV below the conduction-band bottom, its energy is below zero, so it would form until it had pushed the Fermi level back. The supercell's shape and volume were held, and the strain around this Cl reaches its images, so the formation energies may be too high or too low.", "Only the nearest neighbours are listed, so longer bonds may be left out. HSE06 often makes so wide a gap too narrow, by a few tenths of an eV or, in the widest, by over 2 eV, so levels may lie further from one edge or both than is given, and one just inside the true gap may be missed. The edges' error also passes into the formation energies of charged states, and of those with a shallow or localised carrier.", "Another form of this crystal is 2 meV per atom lower, so this one may be unstable to a distortion that this supercell can't hold."]}, "run_times": {"this_property": ["Our DFT code, r²SCAN single point (24 atoms, 36 k-points): 9 s on 4 vCPUs (Intel Xeon 6975P-C).", "Our DFT code, HSE06 single point (24 atoms, 24 k-points): 26 s on 16 vCPUs (AMD EPYC).", "Our DFT code, r²SCAN single point with band energies (24 atoms, 90 k-points, bands at 4 k-points): 14 s on 4 vCPUs (Intel Xeon).", "Our DFT code, r²SCAN DFPT Γ-point phonons, permittivity and Born charges with their ground state (24 atoms, 36 k-points, further k-points of its own for the field's response): 46 s on 16 vCPUs (AMD EPYC).", "pydefect, finite-size charge corrections, 14 runs: 2 to 3 s each on 4 vCPUs, summing to 38 s.", "Our DFT code, r²SCAN single point, 4 runs (96 atoms, 1 k-point): from 30 s to 79 s (spin-polarised) on 4 vCPUs (Intel Xeon), summing to 3.0 min.", "Its runs, timed or not, include those on the perfect crystal, and any on an element, but not those behind its hull of competing phases."]}}